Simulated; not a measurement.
{"title": "Selective deposition: Hf(NMe₂)₄ [tetrakis(dimethylamido)hafnium] on a layer of the inhibitor SiMe₃(NMe₂) [(dimethylamino)trimethylsilane] on bare Ir(111)", "layer": {"each_molecule_binds_by": "SiMe₃(NMe₂) → SiC₅H₁₄N* + ½ H₂", "molecules_in_the_full_cell": 3, "molecules_per_nm2": 1.9, "note": "The layer is taken as given here, whether or not it would form and last at a process's temperature."}, "notation": "A star marks what is bound to the surface, and an inhibitor's group is written as its formula in square brackets.", "series": [{"series": "Selective deposition: Hf(NMe₂)₄ [tetrakis(dimethylamido)hafnium] on a layer of SiMe₃(NMe₂) [(dimethylamino)trimethylsilane] on each surface", "what_changes": "the surface"}, {"series": "Selective deposition: each precursor on a layer of SiMe₃(NMe₂) [(dimethylamino)trimethylsilane] on bare Ir(111)", "what_changes": "the precursor"}, {"series": "Selective deposition: Hf(NMe₂)₄ [tetrakis(dimethylamido)hafnium] on a layer of each inhibitor on bare Ir(111)", "what_changes": "the inhibitor"}], "method": {"slab": "The slab was cut from the bulk crystal, with 4 atomic layers. The lowest 2 are held at the bulk's places. Its pattern was then repeated in a wider cell. Learned potentials proposed the layer's packing. For this record DFT relaxed all but the 50 held atoms of the slab's 163 (Ir₁₀₀Si₃C₁₅H₄₂N₃), in a periodic cell of 13.55 by 13.55 Å at 120° (1.59 nm²) that is 30 Å high. Those atoms and that height are the full layer's.", "dft": "Plane-wave PAW DFT, with a cutoff of 570 eV (around which the plane waves fade out), a 2×2 mesh of k-points shifted from Γ by 0.5 and 0.5 of a step, Gaussian smearing of 0.2 eV and a dipole correction. Each gas is one molecule in a box, at the same cutoff. Structures were converged on r²SCAN+rVV10's own forces, to 0.05 eV/Å, or at worst 0.1, unless a doubt says otherwise, by our optimiser, in which a learned potential only chooses the next point. Each energy is then a single point with a search for lower electronic states, magnetic ones included. The values in optB88-vdW and rev-vdW-DF2 are such single points on r²SCAN+rVV10's structures, and not those methods' own minima or saddles.", "search": "The structures were proposed by the potential PET-MAD (PET-MAD-S 1.6, learned from r²SCAN without spin), with D3(BJ) added. For binding, the whole precursor was dropped on the layer from up to 30 starts, and the lowest were briefly annealed with the layer. A reaction's own start counts as bound too, unless the potential's way in to it has a hump that would hinder it. A lower start behind such a hump is noted, or listed as a reaction if it binds by over 1.8 eV. Each search's energies count from the lowest, in DFT, of a few forms of the layer alone, among them any lower one that it had itself made. These reactions were searched, unless a note says otherwise: the sort that is fastest on the clean face and up to two others, at the roomiest places that the layer leaves, and the likeliest of a few sorts of attack on the inhibitor. For each, the precursor was lowered into the layer from up to 30 starts, held with its bonds half made, and annealed. The lowest structures were climbed to saddles, or scanned along those bonds. Where the top was low, the precursor was also drawn back out by stages, to look for a higher point on its way in. DFT then converged the best path's top and its products, but didn't follow the path between them. A saddle has a negative curvature in DFT along the reacting bonds, and may have soft unstable motions besides. Where none was reached, the top is a structure that springs held, without the springs' energy, which can lie above or below the true saddle. Where the way in has a top too, the values are for the one whose free energy at 500 K is estimated to be higher, and each rate takes whichever is higher by its own method and temperature. A second learned potential also annealed some of the best structures, and its structure is used where DFT found that clearly lower. A lower pose or path, or another reaction altogether, may exist.", "states": "All of these are r²SCAN+rVV10's, unless a key names another method. An atom's number is its place in the cell, and a bonded neighbour is any atom within about 1.3 times the sum of the covalent radii, which at a saddle can be a mere contact. Energies count from the surface before the step, with any arriving gas far away. The dipole is the whole cell's, and is positive where its positive end is on top. The room above a site is the mean distance to the inhibitors' nearest heavy atom from points 1.5, 3 and 4.5 Å above it, each counted up to 6 Å. Positions are those of the precursor and the atoms that hold it, with the vacuum along +z.", "rates": "Rates are by transition-state theory, from each named method's energies on r²SCAN+rVV10's structures, with a value for each temperature. The spread is the range of the methods' logarithms. rev-vdW-DF2 and optB88-vdW are close kin, so their agreement shows little. Gases are ideal, with their translation, rigid rotation, symmetry number and spin. Estimated vibrations come from a rule of ours, which turns a gas's rigid motions into soft vibrations and is fitted to calculated ones, so their prefactors are only typical ones. On 919 calculated states, most of them outside that fit, it misses the free energy's thermal part by 12% on average (about 13-fold in a rate at 280 °C), and by far more with bulky ligands, so it's shifted to match a like calculated state where there is one. For a bulky precursor that is bonded or reacting on an insulator's layer, that shift instead comes from fits of ours to how tightly its structure is held, made on about 4,000 calculated states. With each face left out in turn, they miss those states' thermal part by 5% on average (about threefold in a rate at 250 °C). They're less sure in the most crowded states, and at a top that is no saddle. On a conductor's layer the same fits are used, and are less sure, since they were made on insulators. They're corrected there by half of their mean miss on the clean face, for that precursor or else for others. Every site is taken to cover 0.2 nm², to match the calculated one, to ignore its neighbours and to trap each molecule that strikes it while it's empty. Desorption follows from that by detailed balance. “At once” marks a constant over kT/h, about 10¹³ s⁻¹, where this theory fails and no spread is given. A reaction's rate is how fast an unreacted site is converted for good, if that were its only reaction. A product can fall back until its by-product leaves, or until a further step uses it up, which is assumed to take a second. Only the time that a site spends unreacted is counted, so a rate can exceed that step's. An H atom that splits off an arriving molecule on a metal is assumed not to return. The rate includes the wait for a molecule, so it can't exceed the collisions, and methods that all reach that limit may still differ on the barrier. Tunnelling, other conformers and a weakly bound molecule's free gliding are left out, so the spread isn't the whole error. These are single steps on an ideal face, and not rates of growth."}, "known_errors": ["This method's transition states missed our check against measurements: r²SCAN+rVV10 put 18 of 19, mostly of small molecules on silicon and metals, lower against the gas than experiments do, and was off by 0.38 eV on average (76% of their mean size, or 3.7 decades in a rate at 250 °C), and rev-vdW-DF2 by 0.30 eV (59%). A second check judged r²SCAN+rVV10's mean errors by pass marks that we fixed beforehand. Its measurements are mostly of small molecules, and its desorptions mostly of weakly bound ones, near 200 K. The 55 free-energy barriers to desorption from metals were 22% off, mostly too high, which passes, but is no better than guessing one value for all (rev-vdW-DF2 was 30% off, mostly too low, and misses). Without Au and Ag r²SCAN+rVV10's error is 32%, which would miss. The 31 on bare oxides and graphite were 18% off, which passes (rev-vdW-DF2 was 29% off, and misses). The 20 prefactors of desorption were 1.5 decades off, mostly too high, which only just passes, but is no better than guessing one value for all. The 16 free-energy barriers to a first reaction on metals were 26% off, mostly too low, which misses (rev-vdW-DF2 was 26% off, mostly too low, and misses). The 14 free-energy barriers to a layer's decomposition on metals were 51% off, mostly too high, which misses, and is no better than guessing one value for all (rev-vdW-DF2 was 50% off, and misses). The worst was four times too high, in a perfect layer that left its fragments no free site, and 3 more layers gave no value. The 10 chances that a precursor reacts at a collision were 4.2 decades off, too high in 8, which misses, and is no better than guessing one value for all (rev-vdW-DF2 was 4.0 decades off, too high in 8, and misses). About half of those references are our estimates from the dose that saturates a face, whereas the calculation is for its best site. The 12 chances that H₂ or CH₄ reacts at a collision with a metal were 1.6 decades off, too high in 12, which passes (rev-vdW-DF2 was 1.0 decades off, too high in 10, and passes). The 43 full layers' densities were 27% off, which misses. On metals the outcome was right for 42 of 43 molecules that react on heating, and 18 of 27 that leave whole, which misses. Another 5 of its slowest cases hadn't ended. No rate was checked for a precursor of Mo, Ru or Hf, on a native oxide, or for any precursor on a layer.", "The layer is one packing in a small periodic cell, on an ideal slab, and a missing molecule repeats in every cell. A real layer has a range of gaps, and boundaries and dirt, and can spread aside to make room. A co-reactant can also change it, as by hydrolysing a silane's remaining ligands. So these numbers don't say whether a real film grows. No barrier in a layer has been checked against a measurement.", "Forty cases on layers were searched again, from another seed and with twice the effort. In r²SCAN+rVV10, 76 bound states moved by 0.06 eV on average (5% of the binding), and three were lower by 0.2 to 0.9 eV. 126 reactions' tops moved by 0.15 eV (13% of their mean distance from the gas's level): 12 were lower by 0.2 to 1.3 eV, and 14 higher by 0.2 to 1.0. So the fastest rate at 250 °C moved over a hundredfold on 17 of 75 faces. Both searches share their potentials and their rules for sites, and can miss the same path.", "Outside the rates, energies are electronic ones, extrapolated to no smearing, with no zero-point, thermal or entropy terms and no spin–orbit coupling. They hold for this slab and coverage, and the slab's size wasn't varied for this case.", "These are calculated steps on ideal slabs, and no forecast of whether or where a film grows, even where the methods agree. A rule that we built on such steps called 22 of 50 published cases of selective deposition rightly (44%), where always saying “no selectivity” gets 25."], "on_the_full_layer": {"the_layer_alone": {"room_above_the_roomiest_site_Å": 2.9, "work_function_eV": 3.51, "dipole_e_Å": 1.88}, "binding": {"value": {"quantity": "adsorption energy of the whole precursor, which is negative where it binds", "eV": {"r²SCAN+rVV10": -0.89, "optB88-vdW": -1.02, "rev-vdW-DF2": -0.71}, "agreement": "The slab's 3 methods with dispersion agree on the sign, and span 0.31 eV, or 35% of r²SCAN+rVV10's value."}, "held_by": "no bond or hydrogen bond, going by distances", "shortest_distances_Å": {"its C to an inhibitor's H": 2.55}, "height_of_its_Hf_above_the_undisturbed_layer's_highest_heavy_atom_Å": 1.8, "bader_charge_of_the_bound_molecule_e": 0.0}, "reactions": [{"sort": "scission of one of its C–H bonds", "equation": "Hf(NMe₂)₄ → C₈H₂₃HfN₄* + H*, by C–H scission", "outcome": "DFT converged a saddle, which in the learned potential leads from the whole precursor to the products. On the way in between the inhibitors, the potential found no hump that lay above both its own top of the reaction and a level 1.1 eV under the gas.", "values": [{"quantity": "energy of the saddle, from the layer and the gas apart", "eV": {"r²SCAN+rVV10": 0.24, "optB88-vdW": 0.3, "rev-vdW-DF2": 0.55}, "agreement": "The slab's 3 methods with dispersion agree on the sign, and span 0.31 eV, or 129% of r²SCAN+rVV10's value."}, {"quantity": "barrier, from the bound precursor to the saddle", "eV": {"r²SCAN+rVV10": 1.13, "optB88-vdW": 1.33, "rev-vdW-DF2": 1.27}, "agreement": "The slab's 3 methods with dispersion span 0.20 eV, or 18% of r²SCAN+rVV10's value."}, {"quantity": "that top less the same reaction's on the clean face, each from its own reactants apart, in its own cell and at its own best site, which needn't be the same one", "eV": {"r²SCAN+rVV10": 3.72, "optB88-vdW": 2.8, "rev-vdW-DF2": 3.13}, "agreement": "The slab's 3 methods with dispersion agree on the sign, and span 0.92 eV, or 25% of r²SCAN+rVV10's value."}, {"quantity": "reaction energy with all the products on the surface, from the layer and the gas apart", "eV": {"r²SCAN+rVV10": -0.3, "optB88-vdW": -0.14, "rev-vdW-DF2": 0.1}, "agreement": "The slab's 3 methods with dispersion disagree on the sign, and span 0.40 eV, or 133% of r²SCAN+rVV10's value."}], "states": [{"state": "the reaction's top", "energy_eV": 0.24, "lengths_Å": {"C165–H169": 1.64, "H169–Ir91": 1.6, "C165–Ir91": 2.41}, "height_of_its_Hf_above_the_undisturbed_layer's_highest_heavy_atom_Å": 0.6, "bonded_neighbours_Å": {"Ir91": "H169 1.60, C165 2.41, 9 Ir at 2.71 to 2.84", "C165": "H168 1.09, H170 1.09, N166 1.40, Ir91 2.41", "H169": "Ir91 1.60"}, "bader_charges_e": {"Ir91": 0.0, "C165": 0.36, "H169": 0.02}, "work_function_eV": 3.19, "dipole_e_Å": 2.16}, {"state": "the products on the surface", "energy_eV": -0.3, "lengths_Å": {"C165–H169": 2.49, "H169–Ir91": 1.79, "C165–Ir91": 2.16}, "height_of_its_Hf_above_the_undisturbed_layer's_highest_heavy_atom_Å": 0.4, "bonded_neighbours_Å": {"Ir91": "H169 1.79, C165 2.16, 9 Ir at 2.66 to 2.88", "C165": "H170 1.09, H168 1.10, N166 1.44, Ir91 2.16", "H169": "Ir91 1.79, Ir95 1.86, Ir78 1.86"}, "bader_charges_e": {"Ir91": 0.11, "C165": 0.27, "H169": -0.14}, "work_function_eV": 3.36, "dipole_e_Å": 2.01}], "positions_Å": {"the reaction's top": "Ir91 1.35 8.61 12.78; Hf164 1.66 9.44 18.12; C165 0.78 8.69 15.12; N166 1.47 9.45 16.06; C167 1.80 10.82 15.73; H168 -0.17 9.10 14.77; H169 1.91 7.99 14.15; H170 0.63 7.67 15.47; H171 2.49 10.85 14.85; H172 2.36 11.29 16.56; H173 0.96 11.47 15.48; C174 -0.96 10.23 19.66; N175 0.21 10.64 18.93; C176 0.34 12.08 18.90; H177 -1.89 10.62 19.21; H178 -1.04 9.14 19.70; H179 -0.94 10.60 20.70; H180 1.25 12.39 18.38; H181 0.38 12.51 19.91; H182 -0.51 12.56 18.38; C183 2.11 6.74 19.75; N184 1.34 7.59 18.87; C185 0.14 6.94 18.39; H186 3.00 7.26 20.10; H187 2.44 5.82 19.23; H188 1.53 6.42 20.62; H189 -0.42 7.59 17.71; H190 0.37 6.02 17.84; H191 -0.54 6.67 19.22; C192 4.62 10.67 18.11; N193 3.43 10.18 18.77; C194 3.51 10.32 20.21; H195 4.56 10.54 17.03; H196 4.78 11.74 18.32; H197 5.51 10.13 18.45; H198 2.59 9.97 20.69; H199 4.34 9.73 20.62; H200 3.66 11.37 20.51"}}, {"sort": "scission of its Hf–NMe₂ bond", "equation": "Hf(NMe₂)₄ → Hf(NMe₂)₃* + NMe₂*", "outcome": "Its products didn't keep their bonds as DFT relaxed them."}, {"sort": "an attack at the N that anchors the inhibitor, with a ligand going to the face's Ir", "equation": "[C₅H₁₄NSi]* + Hf(NMe₂)₄ → NMe₂* + [C₅H₁₄NSi]Hf(NMe₂)₃*", "outcome": "DFT converged a saddle, which in the learned potential leads from the whole precursor to the products. On the way in between the inhibitors, the potential found no hump that lay above both its own top of the reaction and a level 1.1 eV under the gas.", "values": [{"quantity": "energy of the saddle, from the layer and the gas apart", "eV": {"r²SCAN+rVV10": 1.18, "optB88-vdW": 1.1, "rev-vdW-DF2": 1.46}, "agreement": "The slab's 3 methods with dispersion agree on the sign, and span 0.36 eV, or 31% of r²SCAN+rVV10's value."}, {"quantity": "barrier, from the bound precursor to the saddle", "eV": {"r²SCAN+rVV10": 2.07, "optB88-vdW": 2.13, "rev-vdW-DF2": 2.17}, "agreement": "The slab's 3 methods with dispersion span 0.10 eV, or 5% of r²SCAN+rVV10's value."}, {"quantity": "reaction energy with all the products on the surface, from the layer and the gas apart", "eV": {"r²SCAN+rVV10": 0.62, "optB88-vdW": 0.53, "rev-vdW-DF2": 0.83}, "agreement": "The slab's 3 methods with dispersion agree on the sign, and span 0.30 eV, or 48% of r²SCAN+rVV10's value."}], "states": [{"state": "the reaction's top", "energy_eV": 1.18, "lengths_Å": {"Hf164–N114": 2.3, "Hf164–N166": 2.62, "N166–Ir83": 2.61}, "height_of_its_Hf_above_the_undisturbed_layer's_highest_heavy_atom_Å": -0.1, "bonded_neighbours_Å": {"Ir83": "9 Ir at 2.67 to 2.80", "N114": "C113 1.48, C115 1.49, Si101 1.84, Hf164 2.30", "Hf164": "N193 2.03, N175 2.05, N184 2.07, N114 2.30, N166 2.62, C113 2.76", "N166": "C167 1.43, C165 1.44, Hf164 2.62"}, "bader_charges_e": {"Ir83": 0.05, "N114": -1.47, "Hf164": 2.41, "N166": -1.13}, "work_function_eV": 3.36, "dipole_e_Å": 2.01}, {"state": "the products on the surface", "energy_eV": 0.62, "lengths_Å": {"Hf164–N114": 2.27, "Hf164–N166": 5.21, "N166–Ir83": 2.16}, "height_of_its_Hf_above_the_undisturbed_layer's_highest_heavy_atom_Å": 1.0, "bonded_neighbours_Å": {"Ir83": "N166 2.16, 9 Ir at 2.64 to 2.77", "N114": "C115 1.49, C113 1.49, Si101 1.88, Hf164 2.27", "Hf164": "N193 2.00, N175 2.01, N184 2.02, N114 2.27, C115 2.82", "N166": "C165 1.45, C167 1.46, Ir88 2.13, Ir83 2.16"}, "bader_charges_e": {"Ir83": 0.11, "N114": -1.46, "Hf164": 2.38, "N166": -1.01}, "work_function_eV": 2.26, "dipole_e_Å": 2.97}]}], "rates": {"celsius": [150, 250, 350], "gas_pressure_Pa": 10, "log10_collisions_with_a_site_per_second": [4.1, 4.1, 4.0], "the_whole_molecule": {"vibrations": "estimated", "entropy_of_adsorption_J_per_mol_K_at_250_C_and_1_bar": -215, "desorption": {"log10_prefactor_per_second_at_250_C": 19.1, "arrhenius_activation_energy_eV_at_250_C": {"r²SCAN+rVV10": 0.78, "optB88-vdW": 0.91}, "log10_rate_constant_per_second": {"r²SCAN+rVV10": [9.8, 11.6, 12.8], "rev-vdW-DF2": [11.9, "at once", "at once"], "optB88-vdW": [8.2, 10.3, 11.7], "spread": [3.7, null, null]}}, "log10_share_of_sites_taken_if_it_did_not_react": {"r²SCAN+rVV10": [-5.7, -7.5, -8.8], "rev-vdW-DF2": [-7.8, -9.2, -10.2], "optB88-vdW": [-4.1, -6.3, -7.7], "spread": [3.7, 2.9, 2.5]}}, "reactions": [{"equation": "Hf(NMe₂)₄ → C₈H₂₃HfN₄* + H*, by C–H scission", "note": "By r²SCAN+rVV10 at 150 °C its H could return within a second, so its rate holds only if that H is carried off.", "vibrations": "estimated", "over_its_transition_state_from_the_bound_molecule": {"log10_prefactor_per_second_at_250_C": 10.5, "arrhenius_activation_energy_eV_at_250_C": {"r²SCAN+rVV10": 0.97, "rev-vdW-DF2": 1.11, "optB88-vdW": 1.17}, "log10_rate_constant_per_second": {"r²SCAN+rVV10": [-1.0, 1.2, 2.7], "rev-vdW-DF2": [-2.7, -0.2, 1.6], "optB88-vdW": [-3.4, -0.7, 1.1], "spread": [2.4, 1.9, 1.6]}}, "log10_reverse_rate_constant_per_second": {"r²SCAN+rVV10": [6.5, 7.8, 8.7], "rev-vdW-DF2": [7.5, 8.6, 9.4], "optB88-vdW": [7.7, 8.8, 9.5], "spread": [1.2, 1.0, 0.8]}, "log10_chance_that_a_colliding_molecule_reacts_before_it_leaves": {"r²SCAN+rVV10": [-10.8, -10.4, -10.1], "rev-vdW-DF2": [-14.6, -13.5, -12.7], "optB88-vdW": [-11.6, -11.1, -10.6], "spread": [3.8, 3.1, 2.6]}, "log10_rate_per_site_per_second_if_it_were_the_only_reaction": {"r²SCAN+rVV10": [-6.7, -6.3, -6.1], "rev-vdW-DF2": [-10.5, -9.4, -8.6], "optB88-vdW": [-7.5, -7.0, -6.6], "spread": [3.8, 3.1, 2.5]}}, {"equation": "[C₅H₁₄NSi]* + Hf(NMe₂)₄ → NMe₂* + [C₅H₁₄NSi]Hf(NMe₂)₃*, where the inhibitor's group is in square brackets", "note": "By r²SCAN+rVV10 at 150 °C its product mostly falls back, so its rate rests on the assumed further step, and would be higher if that is quicker.", "vibrations": "estimated", "over_its_transition_state_from_the_bound_molecule": {"log10_prefactor_per_second_at_250_C": 7.9, "log10_rate_constant_per_second": {"r²SCAN+rVV10": [-16.1, -11.6, -8.4], "rev-vdW-DF2": [-17.4, -12.6, -9.3], "optB88-vdW": [-16.8, -12.1, -8.9], "spread": [1.3, 1.0, 0.9]}}, "log10_rate_per_site_per_second_if_it_were_the_only_reaction": {"r²SCAN+rVV10": [-25.4, -24.0, -23.1], "rev-vdW-DF2": [-27.8, -26.0, -24.7], "optB88-vdW": [-24.3, -23.1, -22.3], "spread": [3.5, 2.9, 2.4]}}]}}, "on_the_layer_with_one_molecule_missing": {"the_layer_alone": {"room_above_the_roomiest_site_Å": 5.9, "work_function_eV": 3.91, "dipole_e_Å": 1.53}, "binding": {"value": {"quantity": "adsorption energy of the whole precursor, which is negative where it binds", "eV": {"r²SCAN+rVV10": -3.06, "optB88-vdW": -2.59, "rev-vdW-DF2": -2.35}, "agreement": "The slab's 3 methods with dispersion agree on the sign, and span 0.71 eV, or 23% of r²SCAN+rVV10's value."}, "held_by": "bonding of its Hf to the face's Ir and bonding of its N to the face's Ir", "shortest_distances_Å": {"its N to the face's Ir": 2.14, "its Hf to the face's Ir": 2.74}, "height_of_its_Hf_above_the_undisturbed_layer's_highest_heavy_atom_Å": -2.3, "bader_charge_of_the_bound_molecule_e": 0.31}, "reactions": [{"sort": "scission of one of its C–H bonds", "equation": "Hf(NMe₂)₄ → C₈H₂₃HfN₄* + H*, by C–H scission", "outcome": "DFT converged a saddle, which in the learned potential leads from the whole precursor to the products. On the way in between the inhibitors, the potential found no hump that lay above both its own top of the reaction and a level 1.1 eV under the gas.", "values": [{"quantity": "energy of the saddle, from the layer and the gas apart", "eV": {"r²SCAN+rVV10": -2.25, "optB88-vdW": -1.67, "rev-vdW-DF2": -1.52}, "agreement": "The slab's 3 methods with dispersion agree on the sign, and span 0.73 eV, or 32% of r²SCAN+rVV10's value."}, {"quantity": "barrier, from the bound precursor to the saddle", "eV": {"r²SCAN+rVV10": 0.8, "optB88-vdW": 0.92, "rev-vdW-DF2": 0.82}, "agreement": "The slab's 3 methods with dispersion span 0.12 eV, or 15% of r²SCAN+rVV10's value."}, {"quantity": "that top less the same reaction's on the clean face, each from its own reactants apart, in its own cell and at its own best site, which needn't be the same one", "eV": {"r²SCAN+rVV10": 1.22, "optB88-vdW": 0.83, "rev-vdW-DF2": 1.06}, "agreement": "The slab's 3 methods with dispersion agree on the sign, and span 0.39 eV, or 32% of r²SCAN+rVV10's value."}, {"quantity": "reaction energy with all the products on the surface, from the layer and the gas apart", "eV": {"r²SCAN+rVV10": -2.91, "optB88-vdW": -2.28, "rev-vdW-DF2": -2.13}, "agreement": "The slab's 3 methods with dispersion agree on the sign, and span 0.78 eV, or 27% of r²SCAN+rVV10's value."}], "states": [{"state": "the reaction's top", "energy_eV": -2.25, "lengths_Å": {"C155–H160": 1.58, "H160–Ir100": 1.62, "C155–Ir100": 2.38}, "height_of_its_Hf_above_the_undisturbed_layer's_highest_heavy_atom_Å": -2.4, "bonded_neighbours_Å": {"Ir100": "H160 1.62, C155 2.38, 9 Ir at 2.66 to 2.83", "C155": "H159 1.09, H161 1.09, N154 1.41, Ir100 2.38", "H160": "Ir100 1.62"}, "bader_charges_e": {"Ir100": 0.01, "C155": 0.33, "H160": 0.01}, "work_function_eV": 3.44, "dipole_e_Å": 1.94}, {"state": "the products on the surface", "energy_eV": -2.91, "lengths_Å": {"C155–H160": 4.35, "H160–Ir100": 4.22, "C155–Ir100": 2.12}, "height_of_its_Hf_above_the_undisturbed_layer's_highest_heavy_atom_Å": -2.4, "bonded_neighbours_Å": {"Ir100": "C155 2.12, 9 Ir at 2.65 to 2.83", "C155": "H159 1.10, H161 1.10, N154 1.46, Ir100 2.12", "H160": "Ir76 1.81, Ir86 1.90, Ir91 1.91"}, "bader_charges_e": {"Ir100": 0.08, "C155": 0.24, "H160": -0.17}, "work_function_eV": 3.53, "dipole_e_Å": 1.86}], "positions_Å": {"the reaction's top": "Ir79 -4.07 13.28 12.73; Ir82 -2.74 10.93 12.52; Ir83 -1.34 13.32 12.62; Ir87 0.01 10.95 12.72; Ir100 -4.05 8.62 12.74; Hf143 -2.15 11.55 15.04; C144 -5.11 12.36 15.45; N145 -3.94 12.99 14.85; C146 -3.69 14.26 15.54; H147 -6.03 12.93 15.27; H148 -4.97 12.24 16.54; H149 -5.29 11.37 15.01; H150 -3.73 14.11 16.63; H151 -2.69 14.60 15.26; H152 -4.40 15.03 15.25; C153 -2.54 9.11 16.87; N154 -3.07 9.78 15.68; C155 -4.09 9.01 15.08; H156 -1.76 9.71 17.34; H157 -2.10 8.13 16.62; H158 -3.33 8.94 17.62; H159 -5.03 9.52 14.92; H160 -3.42 7.98 14.09; H161 -4.29 8.10 15.66; C162 -0.93 13.57 17.05; N163 -1.78 12.41 16.91; C164 -2.48 12.15 18.15; H165 -0.50 13.86 16.08; H166 -1.50 14.44 17.42; H167 -0.10 13.40 17.75; H168 -1.80 11.88 18.96; H169 -3.21 11.35 18.04; H170 -3.04 13.05 18.49; C171 0.20 9.54 15.39; N172 0.01 10.89 14.86; C173 1.07 11.70 15.44; H174 0.25 9.57 16.49; H175 1.15 9.11 15.02; H176 -0.60 8.87 15.08; H177 1.05 12.72 15.05; H178 2.05 11.26 15.18; H179 0.98 11.71 16.54"}}], "not_searched": ["No further reaction was searched, since in the learned potential the precursor reacts freely with the face itself."], "rates": {"celsius": [150, 250, 350], "gas_pressure_Pa": 10, "log10_collisions_with_a_site_per_second": [4.1, 4.1, 4.0], "the_whole_molecule": {"vibrations": "estimated", "entropy_of_adsorption_J_per_mol_K_at_250_C_and_1_bar": -330, "desorption": {"log10_prefactor_per_second_at_250_C": 25.1, "arrhenius_activation_energy_eV_at_250_C": {"r²SCAN+rVV10": 2.99, "rev-vdW-DF2": 2.28, "optB88-vdW": 2.52}, "log10_rate_constant_per_second": {"r²SCAN+rVV10": [-10.5, -3.7, 0.9], "rev-vdW-DF2": [-2.0, 3.2, 6.7], "optB88-vdW": [-4.9, 0.8, 4.7], "spread": [8.5, 6.9, 5.8]}}, "log10_share_of_sites_taken_if_it_did_not_react": {"r²SCAN+rVV10": [0.0, 0.0, 0.0], "rev-vdW-DF2": [0.0, 0.0, -2.6], "optB88-vdW": [0.0, 0.0, -0.7], "spread": [0.0, 0.0, 2.6]}}, "reactions": [{"equation": "Hf(NMe₂)₄ → C₈H₂₃HfN₄* + H*, by C–H scission", "note": "By r²SCAN+rVV10 at 150 °C its H could return within a second, so its rate holds only if that H is carried off.", "vibrations": "estimated", "over_its_transition_state_from_the_bound_molecule": {"log10_prefactor_per_second_at_250_C": 13.1, "arrhenius_activation_energy_eV_at_250_C": {"r²SCAN+rVV10": 0.76, "rev-vdW-DF2": 0.78, "optB88-vdW": 0.88}, "log10_rate_constant_per_second": {"r²SCAN+rVV10": [4.1, 5.9, 7.0], "rev-vdW-DF2": [3.9, 5.6, 6.8], "optB88-vdW": [2.7, 4.7, 6.1], "spread": [1.4, 1.2, 0.9]}}, "log10_reverse_rate_constant_per_second": {"r²SCAN+rVV10": [5.0, 6.5, 7.6], "rev-vdW-DF2": [5.5, 6.9, 7.9], "optB88-vdW": [5.5, 6.9, 7.9], "spread": [0.5, 0.4, 0.3]}, "log10_chance_that_a_colliding_molecule_reacts_before_it_leaves": {"r²SCAN+rVV10": [0.0, 0.0, 0.0], "rev-vdW-DF2": [0.0, 0.0, -0.2], "optB88-vdW": [0.0, 0.0, 0.0], "spread": [0.0, 0.0, 0.2]}, "log10_rate_per_site_per_second": {"r²SCAN+rVV10": [3.8, 4.1, 4.0], "rev-vdW-DF2": [3.7, 4.1, 3.8], "optB88-vdW": [2.7, 4.0, 4.0], "spread": [1.1, 0.1, 0.2]}}]}}, "run_times": ["annealing of the layer with the learned potential PET-MAD and D3(BJ), 2 runs (142 to 163 atoms): 230 to 664 s each on 16 vCPUs (AMD EPYC, Intel Xeon).", "search for the precursor's poses on the layer with the learned potential PET-MAD and D3(BJ), 2 runs (179 to 200 atoms): 817 to 951 s each on 16 vCPUs (Intel Xeon).", "search for the precursor's reaction in the layer with the learned potential PET-MAD and D3(BJ), 4 runs (179 to 200 atoms): 2,186 to 5,324 s each on 16 vCPUs (AMD EPYC, Intel Xeon).", "r²SCAN+rVV10 relaxation of a molecule in the DFT code, with the learned potential PET-MAD choosing the steps (37 atoms): 141 s on 16 vCPUs (AMD EPYC).", "r²SCAN+rVV10 single point of a molecule in the DFT code, with a search for lower electronic states (37 atoms): 52 s on 16 vCPUs (AMD EPYC).", "r²SCAN+rVV10 relaxation, with the learned potential PET-MAD choosing the steps, 15 runs (142 to 200 atoms): 133 to 2,486 s each on 16 vCPUs (AMD EPYC, Intel Xeon).", "anneals by molecular dynamics, and relaxations with a learned potential, and not DFT, 8 runs (179 to 200 atoms): 116 to 183 s each on one shared H100.", "a run of the DFT code that needed more memory, 5 runs (200 atoms): 810 to 1,386 s each on 16 vCPUs (AMD EPYC, Intel Xeon).", "r²SCAN+rVV10 single point, with a search for lower electronic states, 5 runs (200 atoms): 1,072 to 3,444 s each on 32 vCPUs (AMD EPYC, Intel Xeon).", "r²SCAN+rVV10 single point, with a search for lower electronic states, 5 runs (142 to 179 atoms): 1,798 to 4,876 s each on 16 vCPUs (AMD EPYC, Intel Xeon).", "r²SCAN+rVV10 search for a saddle in the DFT code, with the learned potential PET-MAD choosing the steps, 4 runs (179 to 200 atoms): 453 to 1,335 s each on 16 vCPUs (AMD EPYC, Intel Xeon).", "rev-vdW-DF2 single point, with a search for lower electronic states, 10 runs (142 to 200 atoms): 1,034 to 3,609 s each on 16 vCPUs (AMD EPYC, Intel Xeon).", "optB88-vdW single point, with a search for lower electronic states, 10 runs (142 to 200 atoms): 1,021 to 3,376 s each on 16 vCPUs (AMD EPYC, Intel Xeon).", "rev-vdW-DF2 single point of a molecule in the DFT code, with a search for lower electronic states (37 atoms): 38 s on 16 vCPUs (AMD EPYC).", "optB88-vdW single point of a molecule in the DFT code, with a search for lower electronic states (37 atoms): 36 s on 16 vCPUs (AMD EPYC)."]}